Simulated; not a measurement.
{"formula": "SbSiTe3", "space_group": "R-3", "property": "shifts of the vibrations at Γ with pressure", "method": {"name": "harmonic modes at Γ, from force constants by displacements in r²SCAN+rVV10, in cells with 2% less and more volume, with the shape and atoms relaxed", "program": "The DFT code, with our own scripts for the modes and their slopes", "known_error": "In our tests on 14 insulators without moments, half of 62 measured slopes, all under 10 cm⁻¹ per GPa, were met within 0.4, and nine in ten within 1.1."}, "notes": ["A Grüneisen parameter is −d ln ν/d ln V, and a slope is that times the frequency over the bulk modulus, both at zero pressure and 0 K.", "Under 50 cm⁻¹ neither a Grüneisen parameter nor a slope counts as a value, since a small error in the forces can change them much.", "In our tests, two codes' Grüneisen parameters differed by up to 0.15 for lines above 170 cm⁻¹, and mostly by up to 0.4 for those from 90 to 150, and none under 90 was compared. For a line near 90 cm⁻¹ that pressure softens fast, they were −5.9 and −4.4.", "Polar modes are taken at their transverse frequencies.", "The values leave out spin–orbit coupling.", "The remaining notes are on the crystal's structure and ground state.", "Without spin–orbit coupling, a narrow gap in r²SCAN+rVV10 of a compound of Sb, Te, Hg or Tl can be too wide as well as too narrow.", "With spin–orbit coupling a gap in r²SCAN+rVV10 is usually too narrow, so it needn't be nearer the real one than the gap without."], "structure": {"cell": {"a": 7.204, "c": 21.642}, "sites": [["Sb", "6c", 0, 0, 0.1666], ["Si", "6c", 0, 0, 0.4468], ["Te", "18f", -0.0001, 0.3321, 0.5904]], "relaxed_in": "r²SCAN+rVV10", "starting_structure": "a calculated one from the Open Quantum Materials Database"}, "values": {"highest_mode_slope_cm-1_per_GPa": 3.4, "highest_mode_gruneisen_parameter": 0.15, "least_gruneisen_parameter_of_modes_from_50_cm-1": 0.1, "modes": [{"frequency_cm-1": 40, "symmetry": "Ag", "allowed_in": "Raman", "gruneisen_parameter": null, "slope_cm-1_per_GPa": null, "kinetic_energy_and_motion": "Te 54%, Sb 46%"}, {"frequency_cm-1": 69, "symmetry": "Ag", "allowed_in": "Raman", "gruneisen_parameter": 3.8, "slope_cm-1_per_GPa": 12.1, "kinetic_energy_and_motion": "Sb 54%, Te 46%; stretches Sb–Te"}, {"frequency_cm-1": 70, "symmetry": "Eg", "allowed_in": "Raman", "gruneisen_parameter": 0.5, "slope_cm-1_per_GPa": 1.6, "kinetic_energy_and_motion": "Te 85%; bends Si₂Te₆ groups"}, {"frequency_cm-1": 74, "symmetry": "Eu", "allowed_in": "infrared", "gruneisen_parameter": 0.8, "slope_cm-1_per_GPa": 2.6, "kinetic_energy_and_motion": "Te 95%; bends Si₂Te₆ groups"}, {"frequency_cm-1": 83, "symmetry": "Au", "allowed_in": "infrared", "gruneisen_parameter": 0.1, "slope_cm-1_per_GPa": 0.3, "kinetic_energy_and_motion": "Te 56%, Si 24%, Sb 20%; bends Si₂Te₆ groups"}, {"frequency_cm-1": 83, "symmetry": "Eg", "allowed_in": "Raman", "gruneisen_parameter": 0.4, "slope_cm-1_per_GPa": 1.5, "kinetic_energy_and_motion": "Te 89%"}, {"frequency_cm-1": 86, "symmetry": "Eu", "allowed_in": "infrared", "gruneisen_parameter": 0.6, "slope_cm-1_per_GPa": 2.3, "kinetic_energy_and_motion": "Sb 62%, Te 36%; stretches Sb–Te"}, {"frequency_cm-1": 89, "symmetry": "Au", "allowed_in": "infrared", "gruneisen_parameter": 0.6, "slope_cm-1_per_GPa": 2.3, "kinetic_energy_and_motion": "Te 98%; bends Si₂Te₆ groups"}, {"frequency_cm-1": 103, "symmetry": "Eg", "allowed_in": "Raman", "gruneisen_parameter": 0.3, "slope_cm-1_per_GPa": 1.3, "kinetic_energy_and_motion": "Te 96%; bends Si₂Te₆ groups"}, {"frequency_cm-1": 105, "symmetry": "Eu", "allowed_in": "infrared", "gruneisen_parameter": 0.5, "slope_cm-1_per_GPa": 2.4, "kinetic_energy_and_motion": "Te 85%; bends Si₂Te₆ groups"}, {"frequency_cm-1": 109, "symmetry": "Ag", "allowed_in": "Raman", "gruneisen_parameter": 0.8, "slope_cm-1_per_GPa": 3.9, "kinetic_energy_and_motion": "Te 100%; bends Si₂Te₆ groups"}, {"frequency_cm-1": 114, "symmetry": "Eg", "allowed_in": "Raman", "gruneisen_parameter": 1.0, "slope_cm-1_per_GPa": 5.3, "kinetic_energy_and_motion": "Sb 79%, Te 20%; stretches Sb–Te"}, {"frequency_cm-1": 139, "symmetry": "Ag", "allowed_in": "Raman", "gruneisen_parameter": 0.2, "slope_cm-1_per_GPa": 1.6, "kinetic_energy_and_motion": "Te 99%; stretches Si–Te symmetrically"}, {"frequency_cm-1": 153, "symmetry": "Au", "allowed_in": "infrared", "gruneisen_parameter": 0.4, "slope_cm-1_per_GPa": 2.8, "kinetic_energy_and_motion": "Te 49%, Sb 49%; stretches Sb–Te"}, {"frequency_cm-1": 237, "symmetry": "Au", "allowed_in": "infrared", "gruneisen_parameter": 0.17, "slope_cm-1_per_GPa": 1.9, "kinetic_energy_and_motion": "Si 68%, Te 25%; stretches Si–Te symmetrically"}, {"frequency_cm-1": 339, "symmetry": "Eg", "allowed_in": "Raman", "gruneisen_parameter": 0.17, "slope_cm-1_per_GPa": 2.6, "kinetic_energy_and_motion": "Si 90%; stretches Si–Te antisymmetrically"}, {"frequency_cm-1": 342, "symmetry": "Eu", "allowed_in": "infrared", "gruneisen_parameter": 0.16, "slope_cm-1_per_GPa": 2.5, "kinetic_energy_and_motion": "Si 88%; stretches Si–Te antisymmetrically"}, {"frequency_cm-1": 498, "symmetry": "Ag", "allowed_in": "Raman", "gruneisen_parameter": 0.15, "slope_cm-1_per_GPa": 3.4, "kinetic_energy_and_motion": "Si 99%; stretches Si–Si"}], "bulk_modulus_GPa": 22, "percent_change_of_axes_for_1_percent_of_volume": {"a": 0.15, "c": 0.7}}, "ground_state": {"method": "r²SCAN+rVV10", "program": "dft", "energy_above_hull_meV_per_atom": 0, "magnetic_order": "none"}, "notes_on_the_results": {"notes": ["A separate calculation of its harmonic spectrum, by frozen waves, found no imaginary mode at its own wavevectors."]}, "run_times": {"this_property": ["r²SCAN+rVV10 relaxation in a fixed cell, 5 runs (10 atoms, 5×5×5 k-mesh): from 5 s (3 steps) to 14 s (4 steps) on 16 vCPUs (AMD EPYC), summing to 53 s.", "r²SCAN+rVV10 finite-difference Γ-point phonons with their ground state, 4 runs (10 atoms): from 79 s (5×5×5 k-mesh) to 4.9 min (448 k-points) on 16 vCPUs (AMD EPYC), summing to 15 min.", "Together these used 4.1 vCPU-hours."]}}